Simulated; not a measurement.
{"formula": "K2CePuO6", "space_group": "Fm-3m", "property": "effective masses", "method": {"name": "r²SCAN without spin–orbit coupling or phonons, as the bare bands' conductivity masses, averaged over each edge's carriers at 300 K", "program": "The DFT code and BoltzTraP2 26.3.1"}, "notes": ["The distance to the next band is the least at one k-point, among the states within 0.1 eV of the edge.", "The masses are averaged over magnetic domains.", "The moments are held in their order, which a real crystal may have lost at 300 K. Another order, even of nearly the same energy, can halve or double a heavy mass.", "In reality an actinide's 5f bands are much changed by spin–orbit coupling and by correlation, which are left out, so the figures for any edge that is made of them are only a rough guide.", "The remaining notes are on the crystal's structure and ground state.", "A partly filled 5f shell has several states in r²SCAN, and a calculation can end in one that is up to 0.1 eV per atom above the lowest, with another gap and another ranking of the magnetic orders.", "r²SCAN puts the filled 5f levels of plutonium too high and the empty ones too low, so the real gap may be much wider than r²SCAN's, as it was by 1.5 to 2 eV in our tests of three dioxides.", "With spin–orbit coupling a gap in r²SCAN is usually too narrow, so it needn't be nearer the real one than the gap without.", "r²SCAN can choose the wrong magnetic order, or give one to a crystal that really has none."], "caution": "Some of these results are doubtful; see the notes after them.", "values": {"electron_mass_mₑ": 22, "electron_density_of_states_mass_mₑ": 22, "effective_density_of_conduction_states_at_300_K_per_cm3": 2.5e+21, "distance_to_the_next_conduction_band_of_its_spin_eV": 0.0, "hole_mass_mₑ": 4.2, "hole_density_of_states_mass_mₑ": 3.9, "effective_density_of_valence_states_at_300_K_per_cm3": 2e+20, "distance_to_the_next_valence_band_of_its_spin_eV": 0.89}, "structure": {"cell": {"a": 8.589}, "sites": [["K", "8c", 0.25, 0.25, 0.25], ["Ce", "4a", 0, 0, 0], ["Pu", "4b", 0.5, 0.5, 0.5], ["O", "24e", 0.2601, 0, 0]], "relaxed_in": "r²SCAN", "starting_structure": "a calculated one from the Alexandria database"}, "ground_state": {"method": "r²SCAN", "program": "dft", "energy_above_hull_meV_per_atom": 54, "magnetic_order": "antiferromagnetic"}, "notes_on_the_results": {"notes": ["Two bands of one spin meet at the conduction bottom, to within 5 meV.", "The gap of these bands, 0.73 eV, is well under HSE06's, 2.42, so their edges may be other states than the real ones, or have other shapes.", "The conduction band may be cerium's 4f, which r²SCAN misplaces.", "The magnetic cell is twice as large as the crystal's primitive cell. That folds the bands, so the next band can be the same one, brought from another wavevector.", "The remaining notes are on the crystal's structure and ground state.", "The ground state's moments on plutonium are the spins alone, without the orbital moments that spin–orbit coupling brings. The real moments on plutonium, and their order, may be quite different, or they may vanish.", "In its magnetic order, a distortion strains the crystal by up to 0.4%, which is averaged out in the structure that is given."], "on_the_method": {"known_error": "We have no test on magnets or on bands as narrow as its electrons' and holes', whose masses depend strongly on the functional, and whose real carriers often hop as small polarons."}}, "run_times": {"this_property": ["r²SCAN single point with band energies, 5 runs (20 atoms, 108 k-points, spin-polarised): from 13 s (bands at 1 k-point) to 2.6 min (bands at 320 k-points) on 16 vCPUs, summing to 5.0 min.", "BoltzTraP2, band interpolation and Boltzmann transport (20 atoms, 18 bands, 70 irreducible k-points): 8 s on 4 vCPUs (Intel Xeon).", "Together these used 80 vCPU-minutes."]}}